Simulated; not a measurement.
{"film": "amorphous In–Zn oxide (In:Zn = 1:2)", "defect": "one added H", "series": "Added H atoms in amorphous In–Zn oxide (In:Zn = 1:2), from site to site", "method": "Plane-wave PAW DFT in our DFT code, at the one k-point (¼, ¼, ¼) and at the film's own fixed lattice. r²SCAN found the structures, with the middle of a smooth cutoff at 330 eV in the searches and then at 540 eV. HSE06, DD-PBE0 and HISS are single points at those structures, at 510 eV. DD-PBE0 has 1/ε∞ = 0.249 of exact exchange, by the film's calculated ε∞, and HISS is a double range-separated hybrid. An even number of electrons was relaxed without spin, and then tested for a lower magnetic state in r²SCAN, but in the hybrids only at saddles with a narrow gap. \"HSE06, relaxed\" is no single point, but has each structure converged again in HSE06. At each charge DFT relaxed starting structures about the site, and for a full shell that stayed there a learned potential proposed more. The lowest form at the site was taken, which needn't be the lowest in the cell. Where hops were searched, it then settled, step by step, into any lower minimum that it reaches with its electrons kept, either over less than 0.2 eV or, if that minimum is no hop away, by a way no higher than its lowest hop. Values are for the settled form unless they say otherwise. H was searched throughout one sphere, of radius 3.5 Å about an O, so its forms lie at different places. At +1 it's a hydroxyl. At −1 it was searched as H⁻ on metal, and separately as a hydroxyl beside two electrons that metals trap within 4.2 Å of the H, and a level takes the lower of those in each method unless it says otherwise. That second search mostly began by drawing two metals together as the O between them made way. It had no learned potential, hops or settling, so how fast its form arises is unknown, and charge 0 wasn't started from it. A hop moves an O or H by over 1.5 Å to another site, or changes what an H is bonded to. It keeps any trapped electrons at every minimum and saddle on its way, and in r²SCAN has a barrier back of at least 0.15 eV. Its barrier is r²SCAN's highest saddle over the start, with no zero-point energy or correction for images. Where it has several, those within 0.1 eV of that one were tested too, and some lower ones, as where its prefactor is large. Its rate adds the waiting time over any of them that lengthens the wait by a quarter or more in some method. An untested one may still be the slowest. A rate is along that one way, and counts no time in any minimum but the start. A hop's end may fall further. A single hop may be undone, so these aren't the activation energies of diffusion. Climbing-image nudged elastic bands (NEBs) ran towards the likeliest neighbouring minima. A saddle was sought at each hump, and any that converged was relaxed down both sides, until saddles, or NEBs with no hump, joined the two ends, or a few rounds had run. The lowest hops found are given, with each sort of end in turn. Rates are from harmonic transition-state theory with quantum modes and no thermal expansion, times Skodje and Truhlar's tunnelling factor for a parabolic barrier. A prefactor is one saddle's rate divided by exp(−barrier/kT), so it includes the zero-point energy, which the barrier leaves out. Every method's rate has r²SCAN's prefactor, in which any other mode within 15 cm⁻¹ of zero counts as 15. The modes are the whole cell's, at the lower cutoff. Structures and charges are r²SCAN's. In, Ga and Zn count as bonded to O within 2.65, 2.35 and 2.5 Å, and to H within 2.45, 2.2 and 2.25. A bond to O is broken or made if it passes that by 0.15 Å on both sides. Coordinates are in Å from the O, the vacant site, the H or the middle of two H.", "film's_making": "The film is modelled by 7 cubic, periodic and stoichiometric cells of 156 atoms, with no surface and no hydrogen of their own. A learned potential cooled each from a melt, at 10 K/ps from 1,900 to 700 K, at no pressure. 1 more of this film's cells was dropped for beginning to crystallise. r²SCAN relaxed the cells to zero pressure, though a cube keeps a shear stress of about 1 GPa, and aged them: it put a vacancy (neutral, and +2) or a proton at each O, or a hydride beside each metal atom, relaxed, undid that and relaxed again, and kept any form that was over 0.04 eV lower with no O–O or metal–metal bond. A wider search can still find lower ones. A sputtered or ALD film isn't made so, and its structure may differ.", "known_errors": "At 34 sites r²SCAN's search was repeated with twice the effort and another seed. Of their 50 lowest barriers, 37 stayed within 0.05 eV. The rest moved by a median of 24%, and three several-fold, mostly as the defect began in another form. At the full cutoff and with opposite finite differences, 12 hops' r²SCAN prefactors moved by 0.08 of a decade (root mean square; 20%), but the harmonic approximation itself wasn't tested. Converged again in cells eight times as large, in r²SCAN at the lower cutoff, 61 barriers moved by 0.10 eV (root mean square; 12% of their mean), and most where the defect rearranges the film widely. Nine more had saddles whose filled level lay over r²SCAN's conduction edge or within 0.3 eV of it, and at least four of those ionised. Even with their electrons kept at the defect, the nine fell by 25% on average (17% in HSE06 at those structures), and two by over 75%. At the same structures, 31 r²SCAN barriers differed in VASP by 0.05 eV (root mean square; 6%). Against the RPA at the same structures, 36 barriers of defects with H were on average 12% lower in r²SCAN, and 7 to 8% in HSE06 and DD-PBE0, while HISS's scattered by 12%. For 24 of bare vacancies, the root mean square difference was 5% in HSE06 and DD-PBE0, 10% in r²SCAN and 14% in HISS. ", "lab_check": "We found no measurement of single hops in a film, or of H⁻'s, so only H⁺'s long-range diffusion was tested. For H⁺ in crystalline In₂O₃, HSE06's diffusivity at 450 °C was 6 times the measured one, within our bar of 30 times, but its activation energy was 44% (0.21 eV) too high, which misses our bar of 25%. In amorphous InGaZnO₄, HSE06's diffusivity (a geometric mean of eight cells) was off from four measured ones by a factor of 12 (from the logarithms' root mean square), within the bar of 30, being about 12 times too low at 100 °C and 19 times too high at 400. Its activation energy was 54% (0.44 eV) over the slope through those four, which misses the bar of 25%, and the other methods' were 46 to 68% over. The search was widened after the first comparison, in which HSE06 had a factor of 14 and 61%. The four are from one study, by way of a later paper's figure, of films rich in H whose ratio we took to be 1:1:1, and don't lie on one line: deuterium's slope up to 200 °C is 0.89 eV, and H's from 300 °C is 1.29. In crystalline ZnO, where we set no bar as measured slopes disagree, HSE06's diffusivity at 300 °C was about 85 times two measured ones, which traps may lower. Models of films' anneals and transistors' drift that were built on like calculations have missed their tests against measurements.", "cell": {"atoms": "In24 Zn48 O84", "side_Å": 12.44, "film's_density_g/cm³": 6.17}, "site": "cell 7, site 140, an O that was chosen at random, apart from its cell's others", "charges": [{"charge": "+1", "start": {"hydrogen_is": "a hydroxyl", "hydrogen": [{"nearest_O_Å": 0.968, "next_O_Å": 2.46, "between_those_O_Å": 3.02, "nearest_O's_metals": "In at 2.10 Å (6 O), Zn at 2.11 Å (4 O), Zn at 2.43 Å (5 O)", "Bader_charge_e": 0.57}]}, "search": "30 relaxations at neighbouring places, 53 NEBs and 62 saddles", "hops": [{"hop": "the proton moves to another O", "saddles_on_the_way": 3, "H_moves_Å": [3.35], "film's_change": {"furthest_move": "Zn by 1.54 Å", "move_over_0.5_Å": "1 Zn and 2 O", "bonds_broken": "1 In–O and 2 Zn–O", "bonds_made": "2 Zn–O"}, "saddle": {"its_unstable_mode_moves_most": "H", "hydrogen": [{"nearest_O_Å": 0.989, "next_O_Å": 1.71, "between_those_O_Å": 2.59, "nearest_O's_metals": "Zn at 2.03 Å (4 O), In at 2.10 Å (5 O)", "Bader_charge_e": 0.56}], "atoms_within_3.5_Å_of_the_moving_H_xyz": "H 0.00 0.00 0.00; O -0.88 0.23 0.38; O 0.83 -0.69 -1.32; Zn -0.77 -1.58 1.30; In -1.32 0.87 -1.57; Zn 2.04 1.11 0.84; O 0.63 1.82 2.15; Zn 1.82 0.75 -2.19; In 2.12 -2.07 -0.49; O 0.70 -2.79 0.91; O -0.67 2.90 -0.68; Zn -1.00 2.61 1.26; O 2.31 2.13 -0.80; O -1.72 -1.10 -2.51; O 0.12 1.31 -2.99; O -0.81 -0.82 3.06; O 3.21 -0.58 0.42; Zn 0.11 -1.82 -2.75; O -2.52 -2.24 0.74", "imaginary_wavenumber_cm⁻¹": 118}, "end": {"hydrogen_is": "a hydroxyl", "hydrogen": [{"nearest_O_Å": 1.066, "next_O_Å": 1.34, "between_those_O_Å": 2.4, "nearest_O's_metals": "Zn at 1.94 Å (4 O), Zn at 1.99 Å (4 O), In at 2.07 Å (5 O)", "Bader_charge_e": 0.62}]}, "end_over_the_start_eV": {"r²SCAN": 0.33, "HSE06": 0.22, "DD-PBE0": 0.22, "HISS": 0.12}, "barrier_eV": {"r²SCAN": 0.64, "HSE06": 0.56, "DD-PBE0": 0.56, "HISS": 0.51, "HSE06, relaxed": 0.57}, "barrier's_range_across_methods": {"eV": 0.14, "percent_of_their_mean": 24}, "repeats": [{"method": "Exact exchange with RPA correlation in our DFT code, on r²SCAN's orbitals, with a screening cutoff of 200 eV and at the same k-point and structures. The program warns of so coarse a mesh, but in one InGaZnO₄ cell a 2×2×2 one moved a level and two barriers by under 0.01 eV (about 1% of a barrier).", "barrier_eV": 0.63}], "zero-point_change_eV": 0.02, "rates": {"100 °C": {"prefactor_THz": 1.2, "log10_of_the_rate_per_second": {"r²SCAN": 3.4, "HSE06": 4.5, "DD-PBE0": 4.5, "HISS": 5.3, "HSE06, relaxed": 4.4}, "range_in_decades": 1.8, "H's_rate_over_D's": 1.1}, "250 °C": {"prefactor_THz": 1.3, "log10_of_the_rate_per_second": {"r²SCAN": 5.9, "HSE06": 6.7, "DD-PBE0": 6.7, "HISS": 7.2, "HSE06, relaxed": 6.6}, "range_in_decades": 1.3, "H's_rate_over_D's": 1.1}, "400 °C": {"prefactor_THz": 1.3, "log10_of_the_rate_per_second": {"r²SCAN": 7.3, "HSE06": 7.9, "DD-PBE0": 7.9, "HISS": 8.3, "HSE06, relaxed": 7.9}, "range_in_decades": 1.0, "H's_rate_over_D's": 1.1}}, "notes": ["At the end, relaxing in HSE06 led to another structure, with a move of 0.6 Å, so that has no value."]}, {"hop": "the proton moves to another O", "saddles_on_the_way": 5, "at_the_highest": "H turns on its O", "H_moves_Å": [3.88], "film's_change": {"furthest_move": "Zn by 1.59 Å", "move_over_0.5_Å": "5 Zn and 4 O", "bonds_broken": "1 In–O and 3 Zn–O", "bonds_made": "3 Zn–O"}, "saddle": {"its_unstable_mode_moves_most": "H", "hydrogen": [{"nearest_O_Å": 0.96, "next_O_Å": 2.26, "between_those_O_Å": 2.85, "nearest_O's_metals": "Zn at 1.93 Å (4 O), In at 2.11 Å (6 O)", "Bader_charge_e": 0.52}], "atoms_within_3.5_Å_of_the_moving_H_xyz": "H 0.00 0.00 0.00; O 0.34 -0.29 0.85; Zn -1.71 0.24 -1.14; O -0.61 -1.54 -1.53; O 1.19 1.88 -0.86; In 2.06 0.92 0.90; Zn -0.97 -1.26 1.88; Zn 1.47 -1.29 -1.54; O -1.59 1.97 -0.07; Zn -1.16 1.89 1.90; O 2.80 -0.93 -0.08; O -2.17 0.19 2.13; O -1.10 0.68 -2.96; O 0.83 2.26 2.15; Zn -0.22 3.25 -0.59; O -1.14 -3.00 0.97", "imaginary_wavenumber_cm⁻¹": 418}, "end": {"hydrogen_is": "a hydroxyl", "hydrogen": [{"nearest_O_Å": 0.981, "next_O_Å": 1.82, "between_those_O_Å": 2.77, "nearest_O's_metals": "Zn at 1.98 Å (4 O), In at 2.19 Å (6 O), Zn at 2.24 Å (4 O), Zn at 2.49 Å (5 O)", "Bader_charge_e": 0.58}]}, "end_over_the_start_eV": {"r²SCAN": 0.71, "HSE06": 0.6, "DD-PBE0": 0.6, "HISS": 0.6, "HSE06, relaxed": 0.6}, "barrier_eV": {"r²SCAN": 1.01, "HSE06": 0.95, "DD-PBE0": 0.95, "HISS": 0.96, "HSE06, relaxed": 0.95}, "barrier's_range_across_methods": {"eV": 0.06, "percent_of_their_mean": 6}, "zero-point_change_eV": -0.03, "rates": {"100 °C": {"prefactor_THz": 78.0, "log10_of_the_rate_per_second": {"r²SCAN": 0.3, "HSE06": 1.1, "DD-PBE0": 1.0, "HISS": 1.0, "HSE06, relaxed": 1.0}, "range_in_decades": 0.8, "H's_rate_over_D's": 1.5}, "250 °C": {"prefactor_THz": 72.0, "log10_of_the_rate_per_second": {"r²SCAN": 4.2, "HSE06": 4.7, "DD-PBE0": 4.7, "HISS": 4.6, "HSE06, relaxed": 4.7}, "range_in_decades": 0.6, "H's_rate_over_D's": 1.4}, "400 °C": {"prefactor_THz": 70.0, "log10_of_the_rate_per_second": {"r²SCAN": 6.3, "HSE06": 6.7, "DD-PBE0": 6.7, "HISS": 6.7, "HSE06, relaxed": 6.7}, "range_in_decades": 0.4, "H's_rate_over_D's": 1.4}}}, {"hop": "the proton moves to another O", "saddles_on_the_way": 5, "at_the_highest": "a rearrangement on the way", "H_moves_Å": [1.74], "film's_change": {"furthest_move": "Zn by 1.61 Å", "move_over_0.5_Å": "6 Zn and 4 O", "bonds_broken": "1 In–O and 6 Zn–O", "bonds_made": "5 Zn–O"}, "saddle": {"its_unstable_mode_moves_most": "Zn", "hydrogen": [{"nearest_O_Å": 0.997, "next_O_Å": 1.7, "between_those_O_Å": 2.68, "nearest_O's_metals": "Zn at 1.97 Å (4 O), Zn at 2.01 Å (3 O), Zn at 2.05 Å (4 O)", "Bader_charge_e": 0.63}], "moving_O's_metals": "Zn at 1.90 Å (4 O), In at 2.11 Å (5 O), Zn at 2.13 Å (5 O), In at 2.35 Å (6 O)", "atoms_within_3.5_Å_of_the_moving_O_xyz": "O 0.00 0.00 0.00; Zn -0.14 0.04 -1.90; In 0.38 0.12 2.07; Zn -1.87 1.00 0.23; In -0.76 -2.22 -0.07; O -2.51 -0.92 0.14; O 0.53 -2.00 -1.82; Zn 2.48 -0.46 -1.20; O 0.85 -2.04 1.72; O -1.68 0.59 2.40; O 0.79 2.31 1.86; O 1.59 0.58 -2.66; O 2.91 1.28 -0.40; O -1.50 2.87 -0.16; O -1.38 1.19 -2.76", "imaginary_wavenumber_cm⁻¹": 53}, "end": {"hydrogen_is": "a hydroxyl", "hydrogen": [{"nearest_O_Å": 0.982, "next_O_Å": 1.87, "between_those_O_Å": 2.62, "nearest_O's_metals": "Zn at 1.98 Å (4 O), Zn at 2.07 Å (4 O), Zn at 2.17 Å (4 O)", "Bader_charge_e": 0.58}]}, "end_over_the_start_eV": {"r²SCAN": 0.89, "HSE06": 0.79, "DD-PBE0": 0.78, "HISS": 0.74, "HSE06, relaxed": 0.77}, "barrier_eV": {"r²SCAN": 1.07, "HSE06": 1.05, "DD-PBE0": 1.05, "HISS": 1.13, "HSE06, relaxed": 1.05}, "barrier's_range_across_methods": {"eV": 0.08, "percent_of_their_mean": 8}, "zero-point_change_eV": -0.05, "rates": {"100 °C": {"prefactor_THz": 110.0, "log10_of_the_rate_per_second": {"r²SCAN": -0.5, "HSE06": -0.1, "DD-PBE0": -0.1, "HISS": -1.2, "HSE06, relaxed": -0.1}, "range_in_decades": 1.1, "H's_rate_over_D's": 1.2}, "250 °C": {"prefactor_THz": 89.0, "log10_of_the_rate_per_second": {"r²SCAN": 3.6, "HSE06": 3.9, "DD-PBE0": 3.8, "HISS": 3.1, "HSE06, relaxed": 3.9}, "range_in_decades": 0.8, "H's_rate_over_D's": 1.2}, "400 °C": {"prefactor_THz": 77.0, "log10_of_the_rate_per_second": {"r²SCAN": 5.8, "HSE06": 6.1, "DD-PBE0": 6.0, "HISS": 5.4, "HSE06, relaxed": 6.1}, "range_in_decades": 0.6, "H's_rate_over_D's": 1.1}}}]}, {"charge": "−1", "start": {"hydrogen_is": "H on metal", "hydrogen": [{"nearest_O_Å": 2.51, "its_metals": "Zn at 1.63 Å (4 O), Zn at 1.71 Å (3 O)", "Bader_charge_e": -0.41}]}, "search": "22 relaxations at neighbouring places, 17 NEBs and 20 saddles", "ionising": "It can give electrons to the conduction band, as it becomes a hydroxyl. In r²SCAN the lowest such way found has its top 1.43 eV over the start. That is only an upper bound, and has no rate, since the band lies well over its true edge at this k-point.", "hops": [{"hop": "from H on metal to a hydroxyl", "saddles_on_the_way": 2, "H_moves_Å": [1.72], "film's_change": {"furthest_move": "Zn by 0.39 Å", "bonds_broken": "1 Zn–O"}, "saddle": {"its_unstable_mode_moves_most": "H", "hydrogen": [{"nearest_O_Å": 1.395, "next_O_Å": 2.85, "between_those_O_Å": 3.04, "nearest_O's_metals": "Zn at 1.88 Å (4 O), Zn at 2.03 Å (4 O), In at 2.20 Å (6 O)", "its_metals": "Zn at 1.75 Å (3 O), Zn at 1.92 Å (3 O)", "Bader_charge_e": -0.01}], "atoms_within_3.5_Å_of_the_moving_H_xyz": "H 0.00 0.00 0.00; O -0.28 -0.66 -1.19; Zn 1.55 0.79 0.21; Zn 0.15 -0.46 1.86; Zn -0.47 0.85 -2.30; In 1.18 -2.24 -0.75; Zn -2.62 1.08 0.17; O 2.69 -0.77 -0.55; O 1.51 -1.89 1.53; Zn -1.89 -1.91 -1.05; O -1.87 2.00 -1.34; O -3.04 -0.84 -0.02; O -1.27 -1.67 2.39; O -0.69 -3.30 -0.40; O 0.21 0.90 3.32; O 2.64 2.16 -0.58", "imaginary_wavenumber_cm⁻¹": 1232}, "end": {"hydrogen_is": "a hydroxyl", "hydrogen": [{"nearest_O_Å": 0.995, "next_O_Å": 2.79, "between_those_O_Å": 2.95, "nearest_O's_metals": "Zn at 1.92 Å (4 O), Zn at 2.13 Å (4 O), In at 2.29 Å (6 O)", "Bader_charge_e": 0.47}], "trapped_electrons": {"of_the_highest_filled_level": "Zn with 3 O has 17% (and gains 0.51 e), Zn with 3 O has 12% (and gains 0.33 e)", "closest_of_those_metals": "Zn–Zn at 2.49 Å, against 2.81 in the perfect film"}}, "end_over_the_start_eV": {"r²SCAN": 0.4, "HSE06": 0.42, "DD-PBE0": 0.44, "HISS": 0.67, "HSE06, relaxed": 0.4}, "barrier_eV": {"r²SCAN": 0.84, "HSE06": 0.91, "DD-PBE0": 0.92, "HISS": 1.1, "HSE06, relaxed": 0.9}, "barrier's_range_across_methods": {"eV": 0.26, "percent_of_their_mean": 28}, "zero-point_change_eV": -0.07, "rates": {"100 °C": {"prefactor_THz": 140.0, "log10_of_the_rate_per_second": {"HSE06": 1.9, "DD-PBE0": 1.8, "HISS": -0.7, "HSE06, relaxed": 1.9}, "range_in_decades": 2.6, "H's_rate_over_D's": 3.9}, "250 °C": {"prefactor_THz": 47.0, "log10_of_the_rate_per_second": {"HSE06": 4.9, "DD-PBE0": 4.8, "HISS": 3.1, "HSE06, relaxed": 5.0}, "range_in_decades": 1.9, "H's_rate_over_D's": 2.3}, "400 °C": {"prefactor_THz": 31.0, "log10_of_the_rate_per_second": {"HSE06": 6.7, "DD-PBE0": 6.6, "HISS": 5.3, "HSE06, relaxed": 6.7}, "range_in_decades": 1.5, "H's_rate_over_D's": 1.9}}, "notes": ["At the saddle, in r²SCAN, the highest filled level lies over the conduction edge or within 0.3 eV of it, so in a larger cell the band may take its electrons.", "At the end, in r²SCAN, HSE06 and relaxed HSE06, the highest filled level lies over the conduction edge or within 0.3 eV of it, so in a larger cell the band may take its electrons."]}, {"hop": "H moves among the metals", "saddles_on_the_way": 2, "H_moves_Å": [4.04], "film's_change": {"furthest_move": "O by 1.13 Å", "move_over_0.5_Å": "2 O and 1 Zn", "bonds_broken": "1 In–O and 2 Zn–O", "bonds_made": "2 Zn–O"}, "saddle": {"its_unstable_mode_moves_most": "H", "hydrogen": [{"nearest_O_Å": 2.163, "its_metals": "Zn at 1.64 Å (3 O), In at 1.77 Å (5 O)", "Bader_charge_e": -0.42}], "atoms_within_3.5_Å_of_the_moving_H_xyz": "H 0.00 0.00 0.00; Zn -0.22 -1.10 -1.20; In -0.90 0.81 1.29; O 1.52 -1.51 -0.26; O 0.75 0.27 -2.23; O -1.55 1.84 -0.45; O 0.61 -0.38 2.62; O -1.96 -0.98 1.65; Zn 2.07 -0.99 1.54; In -0.02 2.20 -1.85; In 2.69 -0.20 -1.40; Zn -1.75 -2.52 0.52; O 0.17 2.57 1.92; O -1.58 -1.96 -2.19", "imaginary_wavenumber_cm⁻¹": 67}, "end": {"hydrogen_is": "H on metal", "hydrogen": [{"nearest_O_Å": 2.557, "its_metals": "In at 1.96 Å (5 O), In at 2.24 Å (5 O), In at 2.40 Å (5 O)", "Bader_charge_e": -0.51}]}, "end_over_the_start_eV": {"r²SCAN": 0.47, "HSE06": 0.46, "DD-PBE0": 0.46, "HISS": 0.64, "HSE06, relaxed": 0.44}, "barrier_eV": {"r²SCAN": 1.2, "HSE06": 1.2, "DD-PBE0": 1.21, "HISS": 1.22, "HSE06, relaxed": 1.18}, "barrier's_range_across_methods": {"eV": 0.04, "percent_of_their_mean": 3}, "zero-point_change_eV": 0.0, "rates": {"100 °C": {"prefactor_THz": 25.0, "log10_of_the_rate_per_second": {"r²SCAN": -2.9, "HSE06": -2.8, "DD-PBE0": -2.9, "HISS": -3.1, "HSE06, relaxed": -2.6}, "range_in_decades": 0.5, "H's_rate_over_D's": 1.0}, "250 °C": {"prefactor_THz": 30.0, "log10_of_the_rate_per_second": {"r²SCAN": 1.9, "HSE06": 1.9, "DD-PBE0": 1.9, "HISS": 1.7, "HSE06, relaxed": 2.1}, "range_in_decades": 0.4, "H's_rate_over_D's": 1.0}, "400 °C": {"prefactor_THz": 33.0, "log10_of_the_rate_per_second": {"r²SCAN": 4.5, "HSE06": 4.5, "DD-PBE0": 4.5, "HISS": 4.4, "HSE06, relaxed": 4.7}, "range_in_decades": 0.3, "H's_rate_over_D's": 1.0}}}]}], "note_on_the_runs": "A run of rough relaxations has up to four, with the time of all and the steps of the longest.", "run_times": ["rough r²SCAN relaxations of a search, in our DFT code, 16 runs (157 atoms): 51 to 363 s each on 8 vCPUs (AMD EPYC).", "rough r²SCAN bands, with their saddles and descents, in our DFT code, 70 runs (157 atoms): 89 to 1,760 s each on 8 vCPUs (AMD EPYC).", "r²SCAN saddle search and single point, in our DFT code, 6 runs (157 atoms): 138 to 431 s each on 8 vCPUs (AMD EPYC, Intel Xeon).", "single points in HSE06, DD-PBE0, HISS, with the search for lower states, in our DFT code, 10 runs (157 atoms): 527 to 2,509 s each on 16 vCPUs (AMD EPYC).", "HSE06 saddle search and single point, in our DFT code, 5 runs (157 atoms): 408 to 1,255 s each on 16 vCPUs (AMD EPYC).", "r²SCAN relaxation and single point, in our DFT code, 5 runs (157 atoms): 132 to 264 s each on 8 vCPUs (AMD EPYC, Intel Xeon).", "HSE06 relaxation and single point, in our DFT code, 5 runs (157 atoms): 354 to 895 s each on 16 vCPUs (AMD EPYC, Intel Xeon).", "the whole cell's rough r²SCAN force constants, by finite differences, in our DFT code, 7 runs (157 atoms): 8,417 to 23,717 s each on 4 vCPUs (AMD EPYC, Intel Xeon).", "single point with r²SCAN, then the RPA, in our DFT code, 3 runs (157 atoms): 75 to 83 s each on one H100.", "the whole cell's rough r²SCAN force constants, by finite differences, in our DFT code, 2 runs (157 atoms): 150 to 160 s each on one H100.", "single points in r²SCAN, HSE06, DD-PBE0, HISS, with the search for lower states, in our DFT code, 4 runs (157 atoms): 44 to 60 s each on one H100."]}